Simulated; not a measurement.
{"property": "formation energy and charge levels of a defect in a 2D semiconductor or insulator", "host": "monolayer GaSe (GaSe type)", "formula": "GaSe", "defect": "an adatom of C", "symbol": "C_ad", "series": ["Adatoms on monolayer GaSe, with what is put in changing", "Monolayers with C as an adatom, with the host changing"], "method": "Plane-wave PAW DFT in our DFT code, on a free-standing monolayer that repeats only in its plane, with no symmetry and no vibrations. r²SCAN+rVV10 made 144 rough relaxations in a cell of 48 sites at one k-point, from different sites, remade bonds, random moves and net spins, and from the lowest neutral shapes among 120 relaxations in a learned potential. The search had no starts from the learned potential PET-MAD. In 3,051 other cases its starts gave a neutral form over 0.1 eV (4% of a typical gap) below the other first starts' in 1.0%, and such a form of another defect in 2.4%. That test covered only neutral states. r²SCAN+rVV10 relaxed the lowest few at each charge in the main cell of 144 sites at Γ, and HSE06, which has no dispersion here, relaxed the lowest few of those, and each charge's shape at the next. r²SCAN+rVV10 also tried HSE06's lowest. rev-vdW-DF2 relaxed only r²SCAN+rVV10's lowest, or failing that HSE06's. Each of these three functionals has its own lattice, which is held. Forces were brought under 0.025 eV/Å. The charges from −2 to +2 were tried. The screened hybrid is a single point on HSE06's structure. It is r²SCAN with a share of exact exchange that follows the sheet's calculated screening, from 13% at short range to 100% at long range. Spin–orbit coupling is only in the values that name it, which are single points with any moment along the normal. Each listed charge's lowest state in the main cell was tested by our DFT code's search for lower electronic states. A charged cell is corrected to a lone defect by our own form of the dielectric-slab correction (after Komsa and others, Phys. Rev. X 4, 031044), with r²SCAN+rVV10's static polarisabilities and the far atoms' potentials.", "lab_check_and_known_error": "This kind missed its lab check for levels, sites and ionisation energies, and passed it for the type of doping. The levels were measured by tunnelling in Mo and W dichalcogenides on substrates, while these sheets are free, and are themselves uncertain by 0.1 to 0.35 eV. With spin–orbit shifts added, HSE06's one-electron levels missed 21 measured depths by 0.30 eV on average (14% of the gap, against a mark of 10%), mostly by being shallower, and ordered 87% of clearly different pairs rightly. Its charge transition levels missed 12 by 0.29 eV (15%), the screened hybrid's by 0.27 (14%), and both ordered only 55% rightly. HSE06 had the measured type of doping in 24 of 26 cases, and the site, shape or spin in 10 of 14, some of them measured on thicker crystals, and two hosts' ionisation energies missed by 3% on average. Before doubtful measurements were set aside those were 25 of 29, 10 of 15 and, for three hosts, 6%. No formation energy was checked against a measurement. In r²SCAN+rVV10, and mostly in Mo and W dichalcogenides, a cell about twice as large moved formation energies and levels by 0.02 eV on average (under 1% of the mean energy or gap), though a shallow carrier's can move by 0.2. In that functional VASP repeated 49 formation energies to 0.02 eV on average (0.7% of their mean size), and 99 levels to under 0.01 eV (0.3% of the gap). In 59 cases from across this kind, a search with three times the starts found an HSE06 state that was over 0.1 eV lower (4% of a typical gap) at 10 of 195 charges, by up to 0.85 eV, though at none in a Mo or W dichalcogenide.", "definitions": "A defect counts as named while its guests stay near their sites and no other atom leaves its own by most of a bond. Other defects of the same atoms, such as swaps, weren't searched in full. Charge transition levels are thermodynamic, between the lowest shapes and spins found at each charge, and include the weakly screened energy of charging a sheet in vacuum. Of the band gaps, only the screened hybrid's and G₀W₀'s have that energy too, so a level just beyond another method's edge (a negative depth) can be inside a free sheet's gap. The screened hybrid's depths can be a few tenths of an eV too large, as its gap is mostly wider than G₀W₀'s and lacks spin–orbit coupling. A substrate or a dielectric would narrow the gap, and make donors and acceptors shallower. A carrier spreads over the cell if its mean weight on the outer half of the atoms is over 60% of that on all. A charge that is only such a carrier isn't counted, and a method that doesn't hold a charge has no value for its levels. A defect that is positive at mid-gap acts as a donor, and one that is negative as an acceptor, while a neutral one may still be a deep trap. There two charges are given where a level lies within 0.1 eV, and a neutral defect's spread carrier counts as given up. The screening length is 2π times the in-plane polarisability. One-electron levels are Kohn–Sham eigenvalues above that method's valence band, aligned by the far atoms with no charge correction. They're among the ten bands on either side of the last filled one, less those that spread over the cell. Without spin or spin–orbit coupling each holds two electrons. HSE06's solid reservoirs have r²SCAN+rVV10's cells, which are scaled to its own minimum unless they hold layers, chains or molecules. In a limit that is rich in one of the host's elements, the monolayer sets the other's, and no further compound is considered. A method in which the monolayer is unstable against its elements has no such limits. Heights count from the bent sheet, and nearest atoms are in Å from the defect's middle, with z along the normal. Moments are Hirshfeld's. A small v is a vacancy.", "notes": ["In HSE06 and r²SCAN+rVV10 neutral C_ad is metastable, since the same atoms are lower as another defect, which is described at the end. No barrier between them was calculated, and no other neutral value is of that form.", "In HSE06 the level to the charge +2 lies well inside the valence band, and isn't listed.", "In HSE06 the level to the charge -2 lies well inside the conduction band, and isn't listed.", "In HSE06 and the screened hybrid the charge +1 is stable over less than 0.15 eV, which is within the method's error."], "host_values": {"lattice_constants_Å": {"HSE06": [3.776], "r²SCAN+rVV10": [3.751], "rev-vdW-DF2": [3.793]}, "bonds_in_HSE06_Å": {"Ga–Ga": [2.46], "Ga–Se": [2.47]}, "band_gap_eV": {"HSE06": 2.85, "screened hybrid": 3.74, "r²SCAN+rVV10": 2.59, "rev-vdW-DF2": 1.86, "r²SCAN+rVV10 with spin–orbit coupling": 2.57, "G₀W₀ from r²SCAN, on HSE06's structure": 3.68}, "valence_band_from_the_vacuum_eV": {"HSE06": -6.31, "screened hybrid": -6.79, "r²SCAN+rVV10": -6.08, "rev-vdW-DF2": -6.02, "r²SCAN+rVV10 with spin–orbit coupling": -6.06}, "static_screening_length_in_r²SCAN+rVV10_Å": 37.5, "carriers_trapped_by_the_perfect_sheet": {"about": "In the same cells and methods, the sheet with no defect was searched for a pair of holes or of electrons that traps itself, from joined atoms and broken bonds, and in HSE06 for a single carrier, from a few distortions. A positive depth means that they are lower trapped than in the band, and a negative one that the state is metastable. No barrier to trapping was calculated, and none of this was checked against a measurement.", "states": [{"carriers": "two electrons", "structure_in_HSE06": "One Ga lies 0.44 Å inwards and 0.91 Å sideways from a site of Ga, with 2 Ga at 2.42 and 2.65 Å and 2 Se at 2.49 Å. From it, that site's other neighbours are 1 Se at 3.48 Å. One Ga lies 0.45 Å inwards and 0.92 Å sideways from a site of Ga, with 2 Ga at 2.42 and 2.65 Å and 2 Se at 2.48 and 2.50 Å. From it, that site's other neighbours are 1 Se at 3.50 Å. Those two sites are 4.51 Å apart.", "transition": "(0/-2)", "below_the_conduction_band_eV": {"HSE06": -0.55, "screened hybrid": -0.11, "r²SCAN+rVV10": -0.57}}, {"carriers": "a hole", "structure_in_HSE06": "No bond is made or broken. The largest moment is 0.08 μB, on Se.", "transition": "(+1/0)", "above_the_valence_band_eV": {"HSE06": -0.27, "screened hybrid": 0.17}}, {"carriers": "two holes", "structure_in_HSE06": "Of the host's atoms, these have drawn apart: Ga–Ga from 2.46 to 4.26 Å.", "transition": "(+2/0)", "above_the_valence_band_eV": {"HSE06": -0.57, "screened hybrid": -0.21, "r²SCAN+rVV10": -0.91}}]}, "formation_energy_eV_per_formula_unit": {"HSE06": -1.42, "r²SCAN+rVV10": -1.26, "rev-vdW-DF2": -1.06}}, "formation_energy_when_neutral_eV": {"caution": "Some of these results are doubtful; see the notes after them.", "from graphite": {"HSE06": 5.54, "r²SCAN+rVV10": 5.47, "rev-vdW-DF2": 5.42}, "notes_on_the_results": {"caution": ["At the charge 0 the same atoms were 1.4 eV lower as another defect, in HSE06, which isn't counted."]}}, "energy_released_as_the_free_neutral_atom_joins_the_sheet_eV": {"HSE06": 2.14, "r²SCAN+rVV10": 2.24, "rev-vdW-DF2": 2.4}, "charge_with_the_Fermi_level_at_mid_gap": {"HSE06": "0", "screened hybrid": "0", "r²SCAN+rVV10": "0", "rev-vdW-DF2": "0"}, "charges_stable_within_the_gap": {"HSE06": [1, 0, -1], "screened hybrid": [1, 0, -1]}, "charge_transition_levels": [{"transition": "(+1/0)", "caution": "Some of these results are doubtful; see the notes after them.", "from_the_vacuum_eV": {"HSE06": -6.22, "screened hybrid": -6.55, "r²SCAN+rVV10": -6.22, "rev-vdW-DF2": -5.79, "r²SCAN+rVV10 with spin–orbit coupling": -6.21}, "above_the_valence_band_eV": {"HSE06": 0.09, "screened hybrid": 0.24, "r²SCAN+rVV10": -0.13, "rev-vdW-DF2": 0.23, "r²SCAN+rVV10 with spin–orbit coupling": -0.15}, "below_the_conduction_band_eV": {"HSE06": 2.76, "screened hybrid": 3.5, "r²SCAN+rVV10": 2.72, "rev-vdW-DF2": 1.64, "r²SCAN+rVV10 with spin–orbit coupling": 2.72}, "notes_on_the_results": {"caution": ["In the screened hybrid the perfect sheet's own level for trapped holes is deeper than this one or within 0.2 eV of it, so in this step the defect holds them little better, if at all. At the charge +1 the same atoms were 1.3 eV lower as another defect, in HSE06, which isn't counted. At the charge 0 the same atoms were 1.4 eV lower as another defect, in HSE06, which isn't counted."]}}, {"transition": "(0/-1)", "caution": "Some of these results are doubtful; see the notes after them.", "from_the_vacuum_eV": {"HSE06": -4.11, "screened hybrid": -3.96, "r²SCAN+rVV10": -4.11, "rev-vdW-DF2": -4.54, "r²SCAN+rVV10 with spin–orbit coupling": -4.11}, "above_the_valence_band_eV": {"HSE06": 2.2, "screened hybrid": 2.83, "r²SCAN+rVV10": 1.97, "rev-vdW-DF2": 1.48, "r²SCAN+rVV10 with spin–orbit coupling": 1.95}, "below_the_conduction_band_eV": {"HSE06": 0.64, "screened hybrid": 0.91, "r²SCAN+rVV10": 0.62, "rev-vdW-DF2": 0.38, "r²SCAN+rVV10 with spin–orbit coupling": 0.62}, "notes_on_the_results": {"caution": ["At the charge 0 the same atoms were 1.4 eV lower as another defect, in HSE06, which isn't counted. At the charge -1 the same atoms were 2.2 eV lower as another defect, in HSE06, which isn't counted."]}}], "agreement_of_the_methods": "HSE06, r²SCAN+rVV10 and rev-vdW-DF2 agree on the sign of the formation energy from the elements, and span 0.12 eV, or 2% of the largest. HSE06, screened hybrid, r²SCAN+rVV10 and rev-vdW-DF2 agree on its charge at mid-gap. From the vacuum, the 4 functionals' (+1/0) levels span 0.76 eV, or 27% of HSE06's gap. From the vacuum, the 4 functionals' (0/-1) levels span 0.58 eV, or 20% of HSE06's gap.", "states": [{"charge": 1, "method": "HSE06", "net_spin_μB": 1, "structure": "One Se lies 1.00 Å outwards and 1.09 Å sideways from a site of Se, with 1 C at 1.81 Å and 1 Ga at 2.66 Å. From it, that site's other neighbours are 2 Ga at 3.18 and 3.92 Å. One C lies 2.33 Å from the sheet's middle plane, in a hollow, with 2 Se at 1.81 and 1.88 Å and 1 Ga at 1.98 Å. Around a taken site of Se, Ga–Ga has closed from 3.78 to 2.91 Å. Of the host's atoms, these have drawn apart: Ga–Se from 2.47 to 3.47 Å.", "largest_moments_μB": ["Ga 0.24", "Ga 0.20", "Ga 0.10", "Se 0.07", "Ga 0.06", "Se 0.05"], "Bader_charges_e": ["Se +0.10", "C -0.81"], "one_electron_levels_in_the_gap_eV": {"HSE06": ["0.44: up, filled, 58% on Ga, 41% on Se", "1.55: up, empty, 45% on Se, 37% on C, 18% on Ga", "2.61: up, empty, 59% on Ga, 39% on Se", "1.37: down, empty, 65% on Ga, 34% on Se", "1.55: down, empty, 45% on Se, 37% on C, 18% on Ga", "2.68: down, empty, 57% on Ga, 41% on Se"], "r²SCAN+rVV10 with spin–orbit coupling": ["0.35: filled", "0.94: empty", "1.01 (×2): empty", "2.20: empty", "2.26: empty", "2.49: empty"]}, "charge_correction_eV": 0.74, "nearest_atoms": ["Se -0.14 -0.51 3.37", "C 1.09 0.30 2.32", "Se 2.90 0.03 2.73", "Ga 0.31 1.51 0.95", "Ga -2.60 1.45 1.03", "Ga -0.90 -2.03 1.32", "Se 0.98 -3.27 2.34", "Ga 2.88 -2.15 1.29", "Se 0.83 3.53 2.27", "Se -4.48 0.29 2.26", "Se -2.82 -3.08 2.41"], "next_states_found": [{"higher_by_eV": {"HSE06": 0.46}, "net_spin_μB": 1, "structure": "One C lies 1.17 Å beyond the sheet's outer plane of atoms, bridging two atoms, with 2 Se at 2.11 Å."}]}, {"charge": 0, "method": "HSE06", "net_spin_μB": 2, "structure": "One C lies 0.17 Å beyond the sheet's outer plane of atoms, bridging two atoms, with 1 Se at 1.81 Å and 1 Ga at 1.92 Å. Of the host's atoms, these have drawn apart: Ga–Se from 2.47 to 3.56 Å.", "largest_moments_μB": ["C 1.27", "Se 0.21", "Ga 0.11", "Ga 0.06", "Ga 0.06"], "Bader_charges_e": ["C -0.77"], "one_electron_levels_in_the_gap_eV": {"HSE06": ["0.20: up, filled, 38% on Se, 35% on C, 27% on Ga", "0.33: up, filled, 45% on C, 37% on Se, 18% on Ga", "2.73: down, empty, 38% on Ga, 31% on C, 31% on Se"], "r²SCAN+rVV10 with spin–orbit coupling": ["0.25: filled", "0.45: filled", "2.28: empty", "2.41: empty"]}, "nearest_atoms": ["C 0.00 0.00 2.66", "Se -1.55 -0.90 2.87", "Ga 1.25 0.72 1.41", "Se 1.17 2.94 2.47", "Se 3.13 -0.46 2.47", "Ga -1.01 -2.83 1.38", "Ga -2.96 0.54 1.38"], "next_states_found": [{"higher_by_eV": {"HSE06": 0.5}, "net_spin_μB": 0, "structure": "One Se lies 1.13 Å outwards and 1.29 Å sideways from a site of Se, with 1 C at 1.80 Å and 1 Ga at 2.67 Å. From it, that site's other neighbours are 2 Ga at 3.21 and 4.06 Å. One C lies 0.02 Å beyond the sheet's outer plane of atoms, in a hollow, with 2 Se at 1.80 and 1.90 Å and 1 Ga at 2.00 Å. Of the host's atoms, these have drawn together: Ga–Ga from 3.78 to 2.58 Å. Of the host's atoms, these have drawn apart: Ga–Se from 2.47 to 3.53 Å. The sheet bends by 0.1 Å across the cell."}]}, {"charge": -1, "method": "HSE06", "net_spin_μB": 1, "structure": "One Se lies 1.07 Å outwards and 1.00 Å sideways from a site of Se, with 1 C at 1.89 Å and 1 Ga at 2.45 Å. From it, that site's other neighbours are 2 Ga at 3.17 and 3.82 Å. One C lies 2.30 Å from the sheet's middle plane, in a hollow, with 2 Se at 1.89 and 1.92 Å and 1 Ga at 1.94 Å. Of the host's atoms, these have drawn together: Ga–Ga from 3.78 to 2.57 Å. Of the host's atoms, these have drawn apart: Ga–Se from 2.47 to 3.51 Å. The sheet bends by 0.2 Å across the cell.", "largest_moments_μB": ["C 0.53", "Se 0.15", "Se 0.07"], "Bader_charges_e": ["Se -0.17", "C -0.84"], "one_electron_levels_in_the_gap_eV": {"HSE06": ["0.04: up, filled, 63% on Se, 36% on Ga", "0.17: up, filled, 62% on Se, 34% on Ga", "0.88: up, filled, 52% on Ga, 38% on Se, 9% on C", "0.98: up, filled, 54% on Se, 25% on C, 20% on Ga", "0.06: down, filled, 64% on Se, 36% on Ga", "0.24: down, filled, 61% on Se, 32% on Ga, 7% on C", "0.92: down, filled, 54% on Ga, 45% on Se", "2.74: down, empty, 40% on Se, 35% on Ga, 25% on C"], "r²SCAN+rVV10 with spin–orbit coupling": ["0.05 (×2): filled", "0.17: filled", "0.26: filled", "0.83: filled", "0.88: filled", "1.04: filled", "2.33: empty"]}, "charge_correction_eV": 0.74, "nearest_atoms": ["Se -0.19 -0.50 3.54", "C 1.07 0.28 2.38", "Se 2.92 -0.02 2.78", "Ga 0.23 1.49 1.12", "Ga -0.77 -1.92 1.63", "Ga -2.34 1.49 1.10", "Ga 2.95 -2.08 1.39", "Se 1.12 -3.32 2.44", "Se 0.88 3.61 2.33", "Se -4.35 0.32 2.31", "Ga 0.90 1.43 -1.24", "Ga 4.60 1.27 1.34"], "next_states_found": [{"higher_by_eV": {"HSE06": 0.29}, "net_spin_μB": 1, "structure": "One C lies 0.71 Å beyond the sheet's outer plane of atoms, bridging two atoms, with 1 Se at 1.87 Å and 1 Ga at 1.93 Å. Of the host's atoms, these have drawn apart: Ga–Se from 2.47 to 3.22 Å. The sheet bends by 0.2 Å across the cell."}]}], "lowest_neutral_shapes_of_the_search": [{"method": "r²SCAN+rVV10, roughly, in the small cell", "above_the_lowest_eV": 0.0, "net_spin_μB": 2, "structure": "One C lies 0.16 Å beyond the sheet's outer plane of atoms, bridging two atoms, with 1 Se at 1.81 Å and 1 Ga at 1.90 Å. Of the host's atoms, these have drawn apart: Ga–Se from 2.46 to 3.53 Å."}, {"method": "r²SCAN+rVV10, roughly, in the small cell", "above_the_lowest_eV": 0.47, "net_spin_μB": 0, "structure": "One Se lies 1.15 Å outwards and 1.22 Å sideways from a site of Se, with 1 C at 1.81 Å and 1 Ga at 2.66 Å. From it, that site's other neighbours are 2 Ga at 3.19 and 3.99 Å. One C lies 2.38 Å from the sheet's middle plane, in a hollow, with 2 Se at 1.81 and 1.91 Å and 1 Ga at 1.97 Å. Of the host's atoms, these have drawn together: Ga–Ga from 3.75 to 2.55 Å. Of the host's atoms, these have drawn apart: Ga–Se from 2.46 to 3.51 Å."}, {"method": "r²SCAN+rVV10, roughly, in the small cell", "above_the_lowest_eV": 0.49, "net_spin_μB": 0, "structure": "One C lies 0.57 Å beyond the sheet's outer plane of atoms, bridging two atoms, with 1 Se at 1.84 Å and 1 Ga at 1.95 Å. Of the host's atoms, these have drawn apart: Ga–Se from 2.46 to 3.30 Å."}, {"method": "r²SCAN+rVV10, roughly, in the small cell", "above_the_lowest_eV": 0.69, "net_spin_μB": 0, "structure": "One C lies 0.33 Å beyond the sheet's outer plane of atoms, in a hollow, with 1 Ga at 1.91 Å and 2 Se at 1.96 and 1.99 Å. Of the host's atoms, these have drawn apart: Ga–Se from 2.46 to 2.99 Å and Ga–Se from 2.46 to 3.08 Å."}], "the_same_neutral_atoms_as_another_defect": {"lower_by_eV": {"HSE06": 1.43, "r²SCAN+rVV10": 1.35}, "method": "HSE06", "net_spin_μB": 0, "structure": "One Ga lies 0.23 Å inwards and 1.09 Å sideways from a site of Ga, with 1 C at 2.13 Å, 1 Ga at 2.44 Å and 2 Se at 2.48 and 2.56 Å. From it, that site's other neighbours are 1 Se at 3.51 Å. One C lies 0.66 Å from the sheet's middle plane, in a hollow, with 3 Ga at 1.94, 1.97 and 2.13 Å and 1 Se at 1.99 Å. Of the host's atoms, these have drawn apart: Ga–Ga from 2.46 to 3.35 Å. The sheet bends by 0.2 Å across the cell."}, "run_times": ["r²SCAN+rVV10 single point in our DFT code (48 atoms): 17 s on 4 vCPUs (AMD EPYC).", "r²SCAN+rVV10 rough relaxations of the search, up to eight in turn, in our DFT code, 30 runs (49 atoms): 79 to 1,725 s each on 4 vCPUs (AMD EPYC 9755).", "relaxations with a learned potential, and not DFT (49 atoms): 3 s on one shared H100.", "r²SCAN+rVV10 single point in our DFT code, 7 runs (144 to 145 atoms): 64 to 320 s each on 16 vCPUs (AMD EPYC, AMD EPYC 9755, Intel Xeon 6975P-C, Intel Xeon Platinum 8488C).", "r²SCAN+rVV10 relaxation in our DFT code, 14 runs (145 atoms): 239 to 2,178 s each on 16 vCPUs (AMD EPYC 9755, Intel Xeon 6975P-C).", "HSE06 single point in our DFT code (144 atoms): 14 s on one H200.", "HSE06 relaxation in our DFT code, 19 runs (145 atoms): 16 to 96 s each on one H100.", "r²SCAN+rVV10 search for a lower electronic state in our DFT code, 7 runs (145 atoms): 394 to 1,087 s each on 16 vCPUs (AMD EPYC 9755).", "HSE06 search for a lower electronic state in our DFT code, 6 runs (145 atoms): 43 to 104 s each on one H100.", "screened hybrid single point in our DFT code (144 atoms): 48 s on one H200.", "screened hybrid single point with a search for a lower electronic state in our DFT code, 5 runs (145 atoms): 78 to 166 s each on one H100.", "rev-vdW-DF2 single point in our DFT code (144 atoms): 47 s on 16 vCPUs (AMD EPYC).", "rev-vdW-DF2 relaxation with a search for a lower electronic state in our DFT code, 5 runs (145 atoms): 216 to 496 s each on 16 vCPUs (AMD EPYC 9755, Intel Xeon 6975P-C).", "r²SCAN+rVV10 spin–orbit single point in our DFT code (144 atoms): 16 s on one H200.", "r²SCAN+rVV10 spin–orbit single point with a search for a lower electronic state in our DFT code, 5 runs (145 atoms): 15 to 59 s each on one H100."]}